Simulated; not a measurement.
{"formula": "SrLa2Cu2O6", "space_group": "I4/mmm", "property": "lattice thermal conductivity", "of": {"temperature_K": 300}, "method": {"name": "harmonic phonons by finite displacements in r²SCAN", "program": "Our DFT code for the forces and phonopy 4.13 for the interpolation, with our own scripts for the force constants and sums", "known_error": "In our tests of r²SCAN, 11 of 136 crystals with a measured structure had an imaginary mode, and in 7 crystals whose lowest mode was at 20i to 73i cm⁻¹, VASP's lay within 9 cm⁻¹ of it."}, "notes": ["Its magnetic state has less symmetry than its space group, as has any distortion that comes with it, which can split modes, and where it makes two kinds of one named point, the softer is listed.", "Wavevectors q are in the reciprocal axes of the conventional cell.", "The remaining notes are on the crystal's structure and ground state.", "r²SCAN can choose the wrong magnetic order, or give one to a crystal that really has none."], "caution": "Some of these results are doubtful; see the notes after them.", "structure": {"cell": {"a": 3.845, "c": 19.876}, "sites": [["Sr", "2a", 0, 0, 0], ["La", "4e", 0, 0, 0.177], ["Cu", "4e", 0, 0, 0.4111], ["O", "4e", 0, 0, 0.2939], ["O", "8g", 0, 0.5, 0.0884]], "relaxed_in": "r²SCAN", "starting_structure": "a calculated one from the Materials Project"}, "values": {"conductivity_W_per_m_K": null}, "ground_state": {"method": "r²SCAN", "program": "our DFT code", "energy_above_hull_meV_per_atom": 8, "magnetic_order": "antiferromagnetic"}, "notes_on_the_results": {"notes": ["No conductivity was calculated, since the Boltzmann equation needs every phonon to be real.", "There are imaginary modes at 2 of the 5 wavevectors that were calculated. The lowest calculated mode is 73i cm⁻¹ at q = (1/2, 1/2, 0). It has 71% of its kinetic energy on O and 29% on La, and moves the atoms mostly perpendicular to c. O moves furthest. So the crystal would distort at 0 K, unless zero-point motion prevents it. Heat can make such a structure stable, which harmonic phonons can't show.", "The remaining notes are on the crystal's structure and ground state.", "Without a U, the gap in r²SCAN of a compound with moments on an open d shell can be several times too narrow."]}, "run_times": {"this_property": ["Our DFT code, r²SCAN single point, 49 runs (spin-polarised): from 21 s (22 atoms, 256 k-points) to 5.2 min (44 atoms, 128 k-points) on 16 vCPUs, summing to 1.7 h.", "Our DFT code, PBEsol+U single point, 4 runs (22 atoms, spin-polarised): from 12 s to 17 s (both of those: 36 k-points) on 4 vCPUs (AMD EPYC), summing to 55 s.", "Our DFT code, PBEsol+U single point, 2 runs (22 atoms, spin-polarised): 13 s (128 k-points) and 16 s (160 k-points) on 16 vCPUs (AMD EPYC).", "Our DFT code, PBEsol+U search for the lowest filling of the orbitals, 2 runs (22 atoms, 15 k-points, spin-polarised, light settings): 10 to 11 s each on 4 vCPUs (AMD EPYC).", "Our DFT code, PBEsol+U relaxation (22 atoms, 64 k-points, spin-polarised, 7 steps): 14 s on 16 vCPUs (AMD EPYC).", "Our DFT code, PBEsol+U single point with band energies, 2 runs (22 atoms, 128 k-points, spin-polarised): 17 s (bands at 44 k-points) and 30 s (bands at 99 k-points) on 16 vCPUs (AMD EPYC).", "Our DFT code, PBEsol+U DFPT permittivity and Born charges with their ground state (22 atoms, 72 k-points, further k-points of its own for the field's response, spin-polarised): 58 s on 16 vCPUs (AMD EPYC).", "phonopy, phonon spectrum and thermal properties from given force constants (11 atoms): 3 s on 4 vCPUs (AMD EPYC).", "phonopy, phonon density of states from given force constants (11 atoms): 2 s on 4 vCPUs (AMD EPYC).", "Together these used 28 vCPU-hours."]}}